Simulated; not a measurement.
{"material": "amorphous SiO₂/largely crystalline HfO₂ with an oxide layer of 50% Ra and 50% Yb", "family": "dipole layers between amorphous silica and largely crystalline hafnia", "design": {"dopant": "Yb", "codopant": "Ra", "share": 50}, "added_cations_1e14_per_cm2": {"Ra": 3.63, "Yb": 3.63}, "method": "Learned potentials made this structure. NEP89 quenched the two films, and PET-MAD relaxed them, and then, with every mass set to 25 u, melted the middle of the stack at 5000 K, held it at 3200 K for 4.5 ps, cooled it to 1400 K in 9 ps and then to 100 K, and relaxed it. r²SCAN in VASP at 420 eV (PAW, Γ point, dipole correction) then relaxed it for up to 12 steps, towards 0.12 eV/Å. Atoms tagged 0 stayed where the potentials put them, and those tagged 2 moved as one body. A threshold shift is the vacuum step of a blank, which is the same stack with a layer of HfO₂, less this stack's. The learned potential is poor for open 4f shells, so it melted Lu in place of Yb, and only the DFT relaxation tells the two apart. There Yb is trivalent, with its 4f electrons held in the core, so their levels are left out of the gap. Our DFT code has no PAW file of Eu, Gd or Yb with 4f in the core, so VASP calculated these cells. The undoped ones are our DFT code's.", "check_against_measurements": "This method missed its check: for six elements, differences between mean shifts were 0.32 V off, where 0.25 was allowed and predicting no change gives 0.44. That supports a large change's direction, and not its size. The other quantities are unchecked. No measured shift was compared for Ra. No measured shift was compared for Yb.", "limits": "There is no silicon channel, gate metal or fixed charge, and the layer was put at the interface by hand. The potentials have no explicit long-range electrostatics. PET-MAD's energies favour large dipoles more than r²SCAN's do, so it probably exaggerates differences between layers. The slab's free faces can set its gap. The melt's height is fixed by an assumed volume for each oxide, which the added thickness mostly repeats.", "note": "This is one small glass. Its step scatters from glass to glass by 0.6 to 1.2 V, depending on the layer, so only the mean of many is a prediction. A state's shares are of its weight inside VASP's PAW spheres, and another division would give other shares.", "zero_of_the_shifts": "The blank only adds HfO₂ to HfO₂, which should shift nothing, yet its vacuum step lies 0.26 ± 0.05 V from that of the stack with no layer, for an unknown cause. So the zero of these shifts is unsure by about that much, and those from the blank were mostly more negative than the measured ones.", "threshold_shift_of_all_cells_V": {"mean": -0.791, "standard_error": 0.085, "cells": 128, "mean_from_the_stack_with_no_layer": -0.526}, "r2SCAN": {"vacuum_step_hafnia_less_silica_eV": -0.125, "slab_gap_eV": 3.794, "highest_filled_state_shares": {"O": 0.88, "Si": 0.0, "Hf": 0.07, "Ra": 0.03, "Yb": 0.03}, "lowest_empty_state_shares": {"O": 0.52, "Si": 0.39, "Hf": 0.02, "Ra": 0.02, "Yb": 0.04}, "threshold_shift_V": -1.519, "largest_force_left_eV_per_angstrom": 0.122, "dopants": {"Ra": {"effective_coordination_number": 6.12, "oxygen_bond_angstrom": 2.805, "share_of_its_oxygens_on_Si": 0.21, "share_of_its_oxygens_on_Hf": 0.79}, "Yb": {"effective_coordination_number": 4.97, "oxygen_bond_angstrom": 2.195, "share_of_its_oxygens_on_Si": 0.12, "share_of_its_oxygens_on_Hf": 0.94}}, "Si_O_Si_bridges": 45, "oxygens_on_one_Si": 5, "O_O_bonds": 0}, "structure_from_the_learned_potentials": {"cell_angstrom": [10.5, 10.5, 30.0], "elements": "O O O O O O Si Si Si O O O Si O Si Si Si Si O O O O O Si O O O Si O O Si O O O Si O O O Si O O Si O O O O O Si Si O Si O O O O O Si O O Si O Si O Si Si Si O O Si O O O O Hf Hf O Hf Hf O O Hf O O O Hf O O O O O O O Hf O Hf O O O O O Hf Hf O O O Hf Hf Hf O Hf O Hf O O O Hf O Hf O O O O O Hf O O O O O Hf O O Hf O Hf O O O Hf O O Hf Hf O Ra O Ra O O O O Yb Ra Yb Ra O O O O O Yb Yb", "tags": "110011000000110100011000011101011011011011000001000010111000010101010111122221121222212121222121212221222112111121121212212111122212111111112212111111111111111111", "positions_angstrom": [[0.544, 5.432, 12.323], [2.684, 5.22, 10.559], [2.245, 6.961, 6.178], [9.739, 0.756, 5.391], [1.681, 0.612, 11.223], [7.325, 10.413, 10.197], [4.377, 3.445, 6.959], [8.325, 4.834, 6.739], [2.793, 5.748, 7.106], [3.972, 4.904, 6.327], [1.731, 2.239, 9.029], [9.006, 8.667, 5.719], [3.43, 0.386, 11.577], [3.026, 4.154, 12.853], [6.05, 4.673, 8.967], [8.508, 0.84, 10.893], [5.438, 9.182, 6.795], [8.047, 7.608, 6.516], [8.058, 1.578, 7.162], [1.08, 3.183, 11.346], [3.713, 7.583, 10.921], [2.16, 9.079, 7.928], [0.265, 2.458, 6.968], [9.608, 6.411, 8.75], [4.755, 3.789, 8.519], [7.035, 3.884, 9.98], [8.918, 6.842, 12.927], [0.381, 9.762, 11.623], [3.973, 8.956, 6.12], [8.391, 4.442, 12.13], [6.451, 1.424, 7.039], [2.5, 6.896, 20.26], [4.612, 2.902, 14.577], [10.213, 9.863, 7.598], [9.415, 5.702, 11.909], [7.702, 1.992, 11.678], [1.187, 9.284, 5.521], [5.366, 5.865, 9.839], [4.356, 3.14, 13.04], [9.506, 5.06, 7.852], [9.428, 6.08, 10.323], [1.845, 4.564, 11.772], [5.422, 9.258, 8.438], [1.712, 4.614, 7.578], [3.032, 2.526, 6.845], [6.487, 8.022, 6.389], [5.645, 2.652, 6.327], [3.782, 6.294, 9.954], [9.346, 2.083, 6.302], [3.34, 6.514, 8.418], [2.411, 8.58, 6.392], [6.914, 4.845, 7.586], [3.513, 9.616, 12.544], [8.411, 7.38, 8.125], [9.824, 1.542, 10.086], [9.412, 10.421, 11.897], [0.882, 1.944, 10.36], [0.404, 7.352, 8.521], [8.251, 6.157, 5.802], [1.647, 2.975, 7.6], [6.047, 0.08, 6.236], [3.988, 7.969, 12.51], [5.942, 1.275, 8.572], [7.181, 3.53, 11.547], [10.173, 9.781, 5.977], [5.823, 10.458, 9.465], [8.738, 3.546, 5.818], [4.494, 0.172, 10.397], [0.667, 8.96, 8.542], [3.797, 1.736, 12.356], [0.441, 9.303, 10.09], [5.701, 3.64, 12.238], [1.663, 4.598, 21.004], [2.056, 4.532, 23.077], [9.053, 4.525, 23.083], [0.304, 0.39, 22.785], [0.309, 7.115, 24.178], [7.216, 5.576, 19.501], [6.057, 4.416, 20.787], [7.307, 5.64, 22.798], [0.532, 6.524, 20.331], [7.307, 0.391, 22.792], [5.558, 5.971, 24.609], [0.288, 3.112, 22.594], [3.805, 1.862, 24.178], [1.524, 1.811, 20.126], [2.054, 0.722, 24.595], [8.721, 5.716, 17.562], [5.553, 3.16, 24.562], [5.914, 8.379, 15.534], [2.064, 8.415, 24.541], [3.823, 8.364, 22.59], [0.3, 1.863, 24.177], [8.946, 3.388, 16.112], [3.814, 7.117, 24.177], [0.368, 5.114, 18.968], [9.06, 8.412, 24.555], [8.654, 7.914, 15.31], [2.06, 5.975, 24.601], [2.048, 3.162, 24.544], [5.56, 9.777, 23.073], [0.182, 3.358, 20.27], [9.056, 0.717, 24.603], [3.809, 0.391, 22.783], [5.564, 8.413, 24.553], [7.442, 8.6, 20.404], [7.0, 7.363, 14.226], [5.559, 4.526, 23.086], [3.745, 1.97, 18.654], [0.379, 0.14, 20.44], [9.338, 1.755, 20.554], [4.951, 0.484, 19.12], [5.551, 0.717, 24.601], [5.536, 9.67, 20.879], [10.426, 2.678, 18.302], [7.303, 1.863, 24.185], [5.663, 10.46, 17.412], [9.055, 9.776, 23.076], [1.876, 3.445, 16.901], [9.062, 5.97, 24.607], [3.813, 3.112, 22.596], [0.509, 10.497, 18.473], [3.811, 5.639, 22.793], [1.876, 8.862, 17.587], [0.549, 5.769, 15.651], [5.707, 7.216, 20.076], [6.016, 5.878, 17.871], [9.047, 3.16, 24.561], [7.301, 3.11, 22.6], [2.058, 9.781, 23.07], [8.958, 4.376, 20.91], [0.306, 5.638, 22.792], [3.901, 8.224, 20.572], [2.056, 9.634, 20.979], [7.54, 2.751, 20.548], [8.594, 6.929, 20.226], [9.079, 9.663, 20.915], [7.581, 8.699, 18.388], [1.813, 1.734, 17.979], [6.533, 5.622, 14.858], [0.303, 8.362, 22.592], [7.312, 7.117, 24.184], [10.456, 4.383, 16.984], [7.313, 8.361, 22.595], [3.314, 5.494, 15.394], [0.799, 8.881, 12.822], [4.39, 0.232, 15.121], [2.441, 0.203, 16.813], [6.695, 1.215, 19.686], [0.534, 8.553, 16.207], [7.43, 3.652, 18.706], [5.456, 8.079, 17.523], [3.785, 4.532, 19.427], [0.086, 7.483, 14.355], [8.429, 1.012, 17.421], [5.583, 7.918, 12.814], [0.469, 7.862, 18.851], [3.063, 7.211, 13.552], [3.785, 9.283, 18.906], [3.332, 7.578, 17.077], [7.271, 4.607, 16.52], [9.284, 7.722, 17.369]]}, "structure_after_r2SCAN": {"cell_angstrom": [10.5, 10.5, 30.0], "elements": "O O O O O O Si Si Si O O O Si O Si Si Si Si O O O O O Si O O O Si O O Si O O O Si O O O Si O O Si O O O O O Si Si O Si O O O O O Si O O Si O Si O Si Si Si O O Si O O O O Hf Hf O Hf Hf O O Hf O O O Hf O O O O O O O Hf O Hf O O O O O Hf Hf O O O Hf Hf Hf O Hf O Hf O O O Hf O Hf O O O O O Hf O O O O O Hf O O Hf O Hf O O O Hf O O Hf Hf O Ra O Ra O O O O Yb Ra Yb Ra O O O O O Yb Yb", "tags": "110011000000110100011000011101011011011011000001000010111000010101010111122221121222212121222121212221222112111121121212212111122212111111112212111111111111111111", "positions_angstrom": [[0.568, 5.466, 12.295], [2.727, 5.292, 10.582], [2.245, 6.961, 6.178], [9.739, 0.756, 5.391], [1.698, 0.652, 11.223], [7.337, 10.448, 10.2], [4.377, 3.445, 6.959], [8.325, 4.834, 6.739], [2.793, 5.748, 7.106], [3.972, 4.904, 6.327], [1.731, 2.239, 9.029], [9.006, 8.667, 5.719], [3.467, 0.434, 11.59], [3.066, 4.202, 12.865], [6.05, 4.673, 8.967], [8.523, 0.878, 10.904], [5.438, 9.182, 6.795], [8.047, 7.608, 6.516], [8.058, 1.578, 7.162], [1.154, 3.232, 11.338], [3.802, 7.684, 10.845], [2.16, 9.079, 7.928], [0.265, 2.458, 6.968], [9.608, 6.411, 8.75], [4.755, 3.789, 8.519], [7.057, 3.89, 9.961], [8.982, 6.938, 12.865], [0.421, 9.809, 11.61], [3.973, 8.956, 6.12], [8.422, 4.484, 12.118], [6.451, 1.424, 7.039], [2.725, 7.144, 20.148], [4.72, 2.984, 14.554], [10.213, 9.863, 7.598], [9.45, 5.746, 11.91], [7.715, 2.024, 11.696], [1.187, 9.284, 5.521], [5.388, 5.889, 9.804], [4.395, 3.203, 13.033], [9.506, 5.06, 7.852], [9.437, 6.076, 10.305], [1.897, 4.625, 11.801], [5.422, 9.258, 8.438], [1.712, 4.614, 7.578], [3.032, 2.526, 6.845], [6.487, 8.022, 6.389], [5.645, 2.652, 6.327], [3.814, 6.351, 9.955], [9.346, 2.083, 6.302], [3.34, 6.514, 8.418], [2.411, 8.58, 6.392], [6.914, 4.845, 7.586], [3.578, 9.661, 12.536], [8.411, 7.38, 8.125], [9.838, 1.606, 10.111], [9.441, 10.453, 11.885], [0.906, 1.988, 10.386], [0.404, 7.352, 8.521], [8.251, 6.157, 5.802], [1.647, 2.975, 7.6], [6.047, 0.08, 6.236], [4.073, 8.019, 12.459], [5.942, 1.275, 8.572], [7.208, 3.572, 11.545], [10.173, 9.781, 5.977], [5.826, 10.462, 9.477], [8.738, 3.546, 5.818], [4.493, 0.208, 10.374], [0.667, 8.96, 8.542], [3.844, 1.795, 12.329], [0.453, 9.349, 10.072], [5.718, 3.7, 12.186], [1.803, 4.886, 20.949], [2.233, 4.816, 22.989], [9.23, 4.81, 22.995], [0.481, 0.675, 22.697], [0.486, 7.4, 24.09], [7.366, 5.852, 19.442], [6.244, 4.696, 20.746], [7.484, 5.926, 22.71], [0.778, 6.758, 20.24], [7.484, 0.676, 22.704], [5.735, 6.256, 24.521], [0.465, 3.397, 22.506], [3.982, 2.147, 24.09], [1.681, 2.087, 20.064], [2.231, 1.007, 24.507], [8.896, 5.947, 17.544], [5.73, 3.444, 24.474], [6.113, 8.548, 15.447], [2.241, 8.7, 24.453], [4.0, 8.649, 22.502], [0.477, 2.148, 24.089], [9.119, 3.638, 16.058], [3.991, 7.402, 24.089], [0.574, 5.346, 18.9], [9.237, 8.697, 24.467], [8.791, 7.901, 15.278], [2.237, 6.26, 24.513], [2.224, 3.447, 24.456], [5.736, 10.062, 22.985], [0.343, 3.615, 20.194], [9.233, 1.002, 24.515], [3.986, 0.676, 22.695], [5.741, 8.698, 24.465], [7.624, 8.871, 20.331], [7.126, 7.475, 14.167], [5.736, 4.811, 22.998], [3.885, 2.167, 18.593], [0.548, 0.417, 20.371], [9.489, 2.032, 20.463], [5.108, 0.715, 19.04], [5.728, 1.002, 24.513], [5.706, 9.936, 20.804], [10.592, 2.917, 18.242], [7.48, 2.148, 24.097], [5.83, 10.685, 17.354], [9.232, 10.061, 22.988], [2.047, 3.673, 16.861], [9.239, 6.254, 24.519], [3.99, 3.398, 22.508], [0.68, 10.734, 18.426], [3.988, 5.924, 22.705], [2.027, 9.128, 17.465], [0.743, 5.915, 15.601], [5.903, 7.498, 19.996], [6.166, 6.141, 17.802], [9.224, 3.445, 24.473], [7.478, 3.395, 22.512], [2.234, 10.066, 22.982], [9.13, 4.649, 20.832], [0.482, 5.923, 22.704], [4.099, 8.476, 20.494], [2.216, 9.908, 20.912], [7.699, 3.031, 20.484], [8.747, 7.207, 20.132], [9.249, 9.938, 20.848], [7.766, 8.989, 18.325], [1.981, 1.965, 17.899], [6.621, 5.76, 14.798], [0.48, 8.647, 22.504], [7.488, 7.402, 24.096], [10.622, 4.596, 16.951], [7.49, 8.646, 22.507], [3.554, 5.613, 15.432], [0.876, 8.94, 12.792], [4.541, 0.292, 15.044], [2.535, 0.453, 16.693], [6.797, 1.526, 19.654], [0.654, 8.74, 16.131], [7.569, 3.921, 18.648], [5.612, 8.33, 17.435], [3.932, 4.709, 19.442], [0.224, 7.556, 14.37], [8.588, 1.286, 17.476], [5.669, 7.998, 12.748], [0.677, 8.085, 18.765], [3.133, 7.181, 13.414], [3.932, 9.52, 18.838], [3.518, 7.987, 16.836], [7.449, 4.833, 16.504], [9.437, 7.962, 17.352]]}, "run_times": ["melt and quench of 2 cells with the learned potential PET-MAD, 64 runs (162 atoms): 2,057 to 6,083 s each on 4 vCPUs (AMD EPYC, Intel Xeon).", "r²SCAN relaxation in VASP, 128 runs (162 atoms): 1,213 to 7,098 s each on 16 vCPUs (AMD EPYC, Intel Xeon).", "HSE06 single point in VASP, 4 runs (162 atoms): 1,849 to 2,240 s each on 16 vCPUs (AMD EPYC, Intel Xeon)."]}